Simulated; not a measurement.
{"formula": "Ga7S10", "space_group": "R32", "property": "spin–orbit splittings at the band edges", "method": {"name": "r²SCAN with spin–orbit coupling", "program": "dft", "known_error": "In our tests on 11 semiconductors with no atom heavier than tellurium, r²SCAN's split-off energies were typically 5% under the measured ones (in Carrier and Wei, arXiv:cond-mat/0403409), while its gaps are usually too narrow, and its spin splittings have had only one test against measurement (Sakano et al., arXiv:1205.3005)."}, "notes": ["The bands, and so the gap, were made self-consistent with spin–orbit coupling, with no atom moved.", "Coordinates of k are in the reciprocal axes of the conventional cell.", "The remaining notes are on the crystal's structure and ground state.", "The gap in r²SCAN is typically 20 to 30% too narrow, by our tests."], "structure": {"cell": {"a": 12.852, "c": 16.15}, "sites": [["Ga", "6c", 0, 0, 0.0759], ["Ga", "18f", 0.0073, 0.4177, 0.7498], ["Ga", "18f", 0.0781, 0.1937, 0.2732], ["S", "6c", 0, 0, 0.3257], ["S", "9d", 0.5796, 0, 0], ["S", "9e", 0.1835, 0, 0.5], ["S", "18f", 0.0322, 0.4632, 0.3889], ["S", "18f", 0.0638, 0.8754, 0.1338]], "relaxed_in": "r²SCAN", "starting_structure": "a guess, made by putting other elements into another crystal's structure, and relaxing or resizing it with learned potentials"}, "values": {"r²SCAN_gap_without_the_coupling_eV": 2.69, "r²SCAN_gap_with_the_coupling_eV": 2.68, "valence_top_at": "near k = (0, 0, 1)", "conduction_bottom_at": "near k = (0, 0, 0.75)", "valence_spin_splitting_meV": 5, "conduction_spin_splitting_meV": 17}, "ground_state": {"method": "r²SCAN", "program": "dft", "energy_above_hull_meV_per_atom": 5, "magnetic_order": "none"}, "notes_on_the_results": {"notes": ["Without the coupling, neither edge is a threefold level that lies clear of the other bands, so no split-off energy is given.", "Spins at the valence edge: the band's two branches lie 5.3 meV apart. The edge lies 0.195 Å⁻¹ from the zone-boundary point k = (0, 0, 1.5), where time reversal makes them meet, and 102 meV higher than the band there. That is more than the splitting, so the edge has been moved by something else, and no linear coefficient describes it.", "Spins at the conduction edge: the band's two branches lie 17 meV apart, with their spins along [0 0 1]. The edge is a valley away from the k-points at which time reversal makes them meet, so it has no linear coefficient."]}, "run_times": {"this_property": ["r²SCAN+SOC single point with band energies (34 atoms, 3×3×3 k-mesh, with a search for the band edges over many further k-points): 2.6 min on 16 vCPUs (AMD EPYC)."]}}